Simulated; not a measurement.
{"material": "amorphous SiO₂/largely crystalline HfO₂ with an oxide layer of 75% Ba and 25% Ti", "family": "dipole layers between amorphous silica and largely crystalline hafnia", "design": {"dopant": "Ba", "codopant": "Ti", "share": 25}, "added_cations_1e14_per_cm2": {"Ba": 5.44, "Ti": 1.81}, "method": "Learned potentials made this structure. NEP89 quenched the two films, and PET-MAD relaxed them, and then, with every mass set to 25 u, melted the middle of the stack at 5000 K, held it at 3200 K for 4.5 ps, cooled it to 1400 K in 9 ps and then to 100 K, and relaxed it. r²SCAN at 500 eV (PAW, Γ point, dipole correction) then relaxed it for up to 12 steps, towards 0.12 eV/Å. Atoms tagged 0 stayed where the potentials put them, and those tagged 2 moved as one body. The undoped stacks' and crystalline oxides' values were calculated beforehand in the DFT code, with the same PAW files. A threshold shift is the vacuum step of a blank, which is the same stack with a layer of HfO₂, less this stack's.", "check_against_measurements": "This method missed its check: for six elements, differences between mean shifts were 0.32 V off, where 0.25 was allowed and predicting no change gives 0.44. That supports a large change's direction, and not its size. The other quantities are unchecked. No measured shift was compared for Ba. Measured with Ti alone, in other stacks: about +0.25 V for 1 nm of its oxide (Maeng et al., Applied Physics Letters 96, 082905, 2010).", "limits": "There is no silicon channel, gate metal or fixed charge, and the layer was put at the interface by hand. The potentials have no explicit long-range electrostatics. PET-MAD's energies favour large dipoles more than r²SCAN's do, so it probably exaggerates differences between layers. The slab's free faces can set its gap. The melt's height is fixed by an assumed volume for each oxide, which the added thickness mostly repeats.", "note": "This is one small glass. Its step scatters from glass to glass by 0.6 to 1.2 V, depending on the layer, so only the mean of many is a prediction. A state's shares are as the DFT code divides it among the atoms, and another division would give other shares.", "zero_of_the_shifts": "The blank only adds HfO₂ to HfO₂, which should shift nothing, yet its vacuum step lies 0.26 ± 0.05 V from that of the stack with no layer, for an unknown cause. So the zero of these shifts is unsure by about that much, and those from the blank were mostly more negative than the measured ones.", "threshold_shift_of_all_cells_V": {"mean": -1.033, "standard_error": 0.081, "cells": 127, "mean_from_the_stack_with_no_layer": -0.768}, "r2SCAN": {"vacuum_step_hafnia_less_silica_eV": -1.028, "slab_gap_eV": 3.068, "highest_filled_state_shares": {"O": 0.93, "Si": 0.05, "Hf": 0.0, "Ba": 0.03, "Ti": 0.0}, "lowest_empty_state_shares": {"O": 0.21, "Si": 0.01, "Hf": 0.02, "Ba": 0.01, "Ti": 0.75}, "threshold_shift_V": -0.59, "largest_force_left_eV_per_angstrom": 0.43, "dopants": {"Ba": {"effective_coordination_number": 5.56, "oxygen_bond_angstrom": 2.7, "share_of_its_oxygens_on_Si": 0.52, "share_of_its_oxygens_on_Hf": 0.44}, "Ti": {"effective_coordination_number": 4.28, "oxygen_bond_angstrom": 1.87, "share_of_its_oxygens_on_Si": 0.2, "share_of_its_oxygens_on_Hf": 0.8}}, "Si_O_Si_bridges": 42, "oxygens_on_one_Si": 12, "O_O_bonds": 0}, "structure_from_the_learned_potentials": {"cell_angstrom": [10.5, 10.5, 29.0], "elements": "O O O O Si O Si O O O O O Si O O Si Si Si O Si Si O O O Si O Si O O Si O O O Si O O O O O Si Si O O Si O O O O O Si Si O O O O O O Si Si O Si O O O Si Si O O Si O O Si O O Hf Hf O O O O O O O O O Hf Hf O Hf O Hf Hf Hf Hf O O Hf O Hf O O O O O O O O Hf Hf O Hf Hf Hf O O O Hf O O O O O O Hf O Hf O O O O O O Hf Hf O O O Hf O O O O Hf Hf Ba O O Ba O O Ba Ba O O Ba O O Ba Ti O O Ti", "tags": "101100001101111010111001000011101101111100010001011101000000111001010010112112121122211212111222212212111212222211222221211211111212212111122212111111111111111111", "positions_angstrom": [[2.13, 9.211, 12.045], [8.443, 6.073, 7.571], [2.908, 5.512, 10.349], [4.713, 9.878, 11.56], [9.724, 2.888, 8.052], [2.887, 0.908, 7.756], [4.263, 3.494, 6.724], [10.034, 6.24, 5.561], [0.939, 9.155, 9.761], [0.339, 0.556, 11.438], [4.219, 4.968, 6.057], [9.719, 6.547, 10.095], [3.41, 1.829, 9.004], [6.782, 3.702, 14.232], [7.558, 7.025, 11.488], [7.697, 0.242, 5.582], [0.58, 1.965, 10.566], [8.454, 5.959, 5.937], [3.032, 6.839, 14.867], [9.229, 7.064, 11.598], [5.498, 4.383, 13.418], [3.634, 6.554, 7.919], [2.22, 6.694, 5.755], [1.142, 3.604, 15.042], [1.938, 1.7, 6.67], [7.77, 4.581, 5.347], [6.352, 8.117, 5.841], [4.83, 7.526, 5.697], [7.712, 4.961, 9.872], [5.732, 0.269, 10.588], [5.41, 8.284, 14.89], [3.028, 2.708, 5.968], [8.913, 8.856, 8.793], [8.989, 5.556, 9.018], [8.655, 2.882, 6.864], [9.776, 1.992, 9.482], [4.085, 7.551, 12.618], [3.541, 8.063, 10.064], [2.111, 1.963, 9.999], [4.432, 7.214, 14.203], [7.491, 9.409, 8.225], [9.236, 10.458, 5.138], [0.541, 7.594, 7.655], [8.777, 1.859, 19.302], [6.641, 9.567, 5.109], [3.904, 3.24, 8.316], [10.012, 4.357, 8.687], [6.577, 9.865, 9.497], [6.643, 8.289, 7.424], [3.813, 6.514, 9.55], [6.643, 5.813, 10.806], [8.301, 3.256, 18.614], [7.672, 0.173, 7.216], [9.93, 8.558, 11.807], [0.144, 10.117, 7.423], [0.609, 8.67, 5.254], [5.844, 3.1, 6.553], [0.024, 8.908, 8.504], [0.727, 7.261, 6.055], [7.322, 1.73, 5.029], [0.683, 9.474, 11.316], [0.432, 3.08, 11.691], [9.651, 6.214, 12.881], [1.306, 0.767, 5.498], [0.179, 10.134, 5.793], [3.64, 8.674, 11.538], [0.671, 2.4, 7.471], [5.441, 6.313, 9.896], [3.73, 6.478, 6.322], [7.495, 7.1, 5.295], [4.664, 1.184, 9.743], [7.357, 3.101, 5.936], [7.578, 8.902, 19.932], [5.086, 5.437, 20.363], [7.436, 7.143, 23.542], [1.195, 3.847, 19.779], [0.212, 1.964, 17.317], [8.583, 1.893, 23.97], [8.266, 4.805, 16.527], [8.91, 3.645, 22.157], [7.567, 5.316, 19.886], [10.289, 8.872, 20.279], [3.333, 5.39, 23.968], [0.936, 3.64, 21.965], [0.897, 8.893, 23.923], [1.283, 0.097, 19.689], [9.979, 0.445, 16.28], [8.585, 8.891, 23.971], [6.45, 3.604, 19.882], [6.184, 3.645, 21.958], [3.885, 8.861, 18.768], [3.755, 2.054, 18.342], [1.139, 7.186, 19.834], [7.436, 3.643, 23.544], [3.339, 8.897, 23.967], [6.143, 8.895, 23.912], [4.775, 8.895, 22.437], [5.129, 7.134, 18.375], [10.027, 8.894, 22.448], [3.338, 1.894, 23.966], [10.353, 7.12, 18.238], [3.655, 3.643, 22.149], [8.811, 9.196, 16.444], [2.344, 8.888, 20.15], [0.311, 4.392, 18.019], [3.659, 7.144, 22.157], [8.545, 1.653, 15.38], [4.775, 1.895, 22.437], [7.439, 0.142, 23.544], [0.894, 1.895, 23.925], [10.026, 1.894, 22.449], [2.188, 3.642, 23.547], [6.449, 0.11, 19.857], [0.309, 9.929, 18.025], [8.908, 7.146, 22.152], [6.138, 5.394, 23.914], [2.188, 7.143, 23.548], [6.185, 7.142, 21.956], [0.938, 7.146, 21.963], [5.416, 10.256, 18.173], [3.658, 0.146, 22.15], [7.875, 7.112, 18.174], [5.098, 3.824, 18.43], [2.193, 0.143, 23.549], [2.9, 0.079, 18.372], [6.552, 7.106, 19.806], [7.558, 1.838, 20.414], [10.193, 1.868, 20.124], [5.059, 1.811, 20.141], [0.891, 5.398, 23.916], [2.627, 7.22, 18.247], [8.581, 5.396, 23.967], [4.772, 5.393, 22.439], [3.868, 5.507, 18.758], [6.142, 1.896, 23.911], [5.08, 8.913, 20.358], [10.272, 5.398, 20.295], [9.026, 5.348, 18.366], [8.352, 0.483, 18.521], [8.911, 0.143, 22.158], [0.937, 0.142, 21.968], [6.186, 0.143, 21.958], [9.076, 8.792, 18.483], [10.022, 5.397, 22.443], [1.843, 5.187, 12.523], [5.405, 5.859, 14.135], [6.23, 4.727, 11.953], [8.287, 2.76, 12.11], [6.219, 2.324, 16.657], [2.94, 2.08, 16.508], [6.415, 10.407, 15.792], [1.223, 7.962, 15.973], [2.225, 2.014, 19.765], [6.688, 1.1, 11.526], [7.765, 6.759, 14.905], [0.816, 10.4, 15.052], [2.37, 5.476, 20.152], [2.392, 1.655, 13.78], [1.391, 3.212, 16.7], [4.13, 3.612, 13.316], [2.666, 3.908, 18.181], [7.522, 3.131, 15.902]]}, "structure_after_r2SCAN": {"cell_angstrom": [10.5, 10.5, 29.0], "elements": "O O O O Si O Si O O O O O Si O O Si Si Si O Si Si O O O Si O Si O O Si O O O Si O O O O O Si Si O O Si O O O O O Si Si O O O O O O Si Si O Si O O O Si Si O O Si O O Si O O Hf Hf O O O O O O O O O Hf Hf O Hf O Hf Hf Hf Hf O O Hf O Hf O O O O O O O O Hf Hf O Hf Hf Hf O O O Hf O O O O O O Hf O Hf O O O O O O Hf Hf O O O Hf O O O O Hf Hf Ba O O Ba O O Ba Ba O O Ba O O Ba Ti O O Ti", "tags": "101100001101111010111001000011101101111100010001011101000000111001010010112112121122211212111222212212111212222211222221211211111212212111122212111111111111111111", "positions_angstrom": [[2.097, 9.184, 12.008], [8.443, 6.073, 7.571], [2.903, 5.549, 10.256], [4.678, 9.853, 11.605], [9.724, 2.888, 8.052], [2.887, 0.908, 7.756], [4.263, 3.494, 6.724], [10.034, 6.24, 5.561], [0.933, 9.11, 9.768], [0.317, 0.565, 11.313], [4.219, 4.968, 6.057], [9.715, 6.548, 10.106], [3.401, 1.835, 9.005], [6.284, 3.452, 14.058], [7.515, 7.11, 11.424], [7.697, 0.242, 5.582], [0.478, 1.947, 10.416], [8.454, 5.959, 5.937], [2.584, 6.433, 14.426], [9.174, 7.117, 11.572], [5.233, 4.372, 13.211], [3.634, 6.554, 7.919], [2.22, 6.694, 5.755], [0.806, 3.385, 14.256], [1.938, 1.7, 6.67], [7.77, 4.581, 5.347], [6.352, 8.117, 5.841], [4.83, 7.526, 5.697], [7.701, 4.994, 9.863], [5.718, 0.253, 10.624], [4.616, 8.266, 14.927], [3.028, 2.708, 5.968], [8.91, 8.858, 8.802], [8.988, 5.557, 9.015], [8.655, 2.882, 6.864], [9.679, 1.896, 9.366], [4.01, 7.452, 12.46], [3.552, 8.134, 9.968], [2.068, 1.969, 9.967], [4.015, 7.033, 14.071], [7.491, 9.409, 8.225], [9.236, 10.458, 5.138], [0.541, 7.594, 7.655], [8.697, 1.806, 18.462], [6.641, 9.567, 5.109], [3.904, 3.24, 8.316], [10.012, 4.357, 8.687], [6.57, 9.895, 9.503], [6.643, 8.289, 7.424], [3.819, 6.56, 9.516], [6.626, 5.865, 10.759], [8.155, 3.114, 17.623], [7.672, 0.173, 7.216], [9.868, 8.609, 11.78], [0.144, 10.117, 7.423], [0.609, 8.67, 5.254], [5.844, 3.1, 6.553], [0.024, 8.908, 8.504], [0.727, 7.261, 6.055], [7.322, 1.73, 5.029], [0.64, 9.491, 11.301], [0.238, 3.111, 11.45], [9.567, 6.32, 12.892], [1.306, 0.767, 5.498], [0.179, 10.134, 5.793], [3.596, 8.648, 11.474], [0.671, 2.4, 7.471], [5.443, 6.376, 9.844], [3.73, 6.478, 6.322], [7.495, 7.1, 5.295], [4.623, 1.188, 9.816], [7.357, 3.101, 5.936], [7.527, 8.842, 19.092], [5.004, 5.362, 19.418], [7.363, 7.099, 22.583], [1.195, 3.763, 18.876], [0.297, 1.77, 16.621], [8.511, 1.85, 23.011], [7.998, 4.748, 15.815], [8.837, 3.601, 21.198], [7.516, 5.25, 18.997], [10.25, 8.805, 19.336], [3.261, 5.346, 23.009], [0.863, 3.597, 21.005], [0.824, 8.849, 22.964], [1.329, 0.124, 18.617], [9.763, 0.452, 15.528], [8.512, 8.848, 23.011], [6.338, 3.573, 18.952], [6.112, 3.602, 20.999], [3.905, 8.803, 17.648], [3.883, 2.079, 17.252], [1.136, 7.191, 18.87], [7.364, 3.6, 22.585], [3.267, 8.853, 23.008], [6.071, 8.851, 22.952], [4.703, 8.852, 21.478], [5.128, 7.032, 17.427], [9.955, 8.85, 21.489], [3.266, 1.85, 23.007], [10.282, 7.044, 17.312], [3.582, 3.6, 21.19], [8.612, 9.202, 15.607], [2.314, 8.909, 19.069], [0.238, 4.271, 17.122], [3.587, 7.1, 21.198], [8.249, 1.778, 14.9], [4.702, 1.852, 21.478], [7.366, 0.098, 22.584], [0.822, 1.851, 22.966], [9.954, 1.851, 21.49], [2.116, 3.598, 22.588], [6.384, 0.026, 18.887], [0.269, 9.787, 17.035], [8.836, 7.103, 21.193], [6.066, 5.35, 22.955], [2.116, 7.1, 22.589], [6.113, 7.098, 20.997], [0.865, 7.102, 21.004], [5.565, 9.944, 17.174], [3.586, 0.102, 21.191], [7.835, 7.072, 17.309], [5.18, 3.985, 17.349], [2.121, 0.099, 22.59], [2.994, 0.108, 17.332], [6.474, 7.054, 18.9], [7.478, 1.804, 19.536], [10.125, 1.915, 19.22], [5.01, 1.812, 19.129], [0.819, 5.354, 22.956], [2.577, 7.166, 17.292], [8.509, 5.352, 23.008], [4.7, 5.349, 21.48], [3.786, 5.499, 17.784], [6.07, 1.852, 22.952], [4.984, 8.858, 19.374], [10.206, 5.323, 19.358], [9.005, 5.309, 17.548], [8.383, 0.409, 17.694], [8.839, 0.1, 21.199], [0.865, 0.099, 21.009], [6.114, 0.099, 20.998], [9.007, 8.749, 17.648], [9.95, 5.353, 21.484], [1.605, 5.128, 12.244], [5.109, 5.775, 14.094], [6.216, 4.831, 11.942], [8.29, 2.846, 12.255], [5.813, 1.895, 16.301], [2.895, 2.077, 15.503], [6.073, 10.464, 14.614], [0.769, 7.962, 14.97], [2.227, 1.972, 18.828], [6.635, 1.009, 11.67], [7.385, 6.901, 14.702], [0.423, 10.465, 14.126], [2.304, 5.444, 19.202], [2.343, 1.557, 13.059], [1.288, 3.106, 15.875], [3.879, 3.692, 12.819], [2.672, 3.845, 17.245], [7.139, 3.027, 15.678]]}, "run_times": ["melt and quench of 2 cells with the learned potential PET-MAD, 64 runs (162 atoms): 2,388 to 5,431 s each on 4 vCPUs (AMD EPYC, Intel Xeon).", "r²SCAN relaxation, 127 runs (162 atoms): 102 to 823 s each on 16 vCPUs (AMD EPYC, Intel Xeon).", "HSE06 single point, 4 runs (162 atoms): 502 to 1,070 s each on 16 vCPUs (AMD EPYC, Intel Xeon)."]}